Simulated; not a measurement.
{"formula": "Ca4Nb2O9", "space_group": "P2_1/c", "property": "shifts of the vibrations at Γ with pressure", "method": {"name": "harmonic modes at Γ, from force constants by perturbation theory in r²SCAN, in cells with 2% less and more volume, with the shape and atoms relaxed", "program": "The DFT code, with our own scripts for the modes and their slopes", "known_error": "In our tests on 14 insulators without moments, half of 62 measured slopes, all under 10 cm⁻¹ per GPa, were met within 0.4, and nine in ten within 1.1."}, "notes": ["A Grüneisen parameter is −d ln ν/d ln V, and a slope is that times the frequency over the bulk modulus, both at zero pressure and 0 K.", "In our tests, two codes' Grüneisen parameters differed by up to 0.15 for lines above 170 cm⁻¹, and mostly by up to 0.4 for those from 90 to 150, and none under 90 was compared. For a line near 90 cm⁻¹ that pressure softens fast, they were −5.9 and −4.4.", "Polar modes are taken at their transverse frequencies.", "The cell's angles change too, so the axes' changes needn't add up to the volume's.", "The remaining notes are on the crystal's structure and ground state.", "In a wide-gap oxide of Ti, V, Nb, Ta, Mo or W, the gap in r²SCAN is typically 0 to 15% below the measured edge of absorption, by our tests."], "values": {"highest_mode_slope_cm-1_per_GPa": 4.2, "highest_mode_gruneisen_parameter": 0.69, "least_gruneisen_parameter_of_modes_from_50_cm-1": 0.2, "modes": [{"frequency_cm-1": 76, "symmetry": "Ag", "allowed_in": "Raman", "gruneisen_parameter": 0.7, "slope_cm-1_per_GPa": 0.4, "kinetic_energy_and_motion": "Nb 40%, O 33%, Ca 27%"}, {"frequency_cm-1": 81, "symmetry": "Bg", "allowed_in": "Raman", "gruneisen_parameter": 1.2, "slope_cm-1_per_GPa": 0.8, "kinetic_energy_and_motion": "Nb 40%, Ca 36%, O 24%"}, {"frequency_cm-1": 82, "symmetry": "Bu", "allowed_in": "infrared", "gruneisen_parameter": 5.0, "slope_cm-1_per_GPa": 3.2, "kinetic_energy_and_motion": "Ca 45%, O 41%"}, {"frequency_cm-1": 86, "symmetry": "Bu", "allowed_in": "infrared", "gruneisen_parameter": 0.2, "slope_cm-1_per_GPa": 0.2, "kinetic_energy_and_motion": "O 44%, Ca 38%, Nb 18%"}, {"frequency_cm-1": 87, "symmetry": "Au", "allowed_in": "infrared", "gruneisen_parameter": 3.4, "slope_cm-1_per_GPa": 2.3, "kinetic_energy_and_motion": "Ca 46%, O 29%, Nb 25%"}, {"frequency_cm-1": 87, "symmetry": "Bg", "allowed_in": "Raman", "gruneisen_parameter": 0.3, "slope_cm-1_per_GPa": 0.2, "kinetic_energy_and_motion": "Ca 44%, Nb 33%, O 23%"}, {"frequency_cm-1": 93, "symmetry": "Au", "allowed_in": "infrared", "gruneisen_parameter": 0.8, "slope_cm-1_per_GPa": 0.5, "kinetic_energy_and_motion": "Nb 39%, Ca 33%, O 27%"}, {"frequency_cm-1": 95, "symmetry": "Ag", "allowed_in": "Raman", "gruneisen_parameter": 4.3, "slope_cm-1_per_GPa": 3.2, "kinetic_energy_and_motion": "Ca 47%, O 30%, Nb 23%"}, {"frequency_cm-1": 103, "symmetry": "Ag", "allowed_in": "Raman", "gruneisen_parameter": 1.1, "slope_cm-1_per_GPa": 0.8, "kinetic_energy_and_motion": "Nb 38%, O 34%, Ca 29%"}, {"frequency_cm-1": 106, "symmetry": "Bg", "allowed_in": "Raman", "gruneisen_parameter": 2.7, "slope_cm-1_per_GPa": 2.2, "kinetic_energy_and_motion": "Ca 36%, O 34%, Nb 30%"}, {"frequency_cm-1": 111, "symmetry": "Au", "allowed_in": "infrared", "gruneisen_parameter": 1.4, "slope_cm-1_per_GPa": 1.2, "kinetic_energy_and_motion": "Nb 38%, Ca 32%, O 29%"}, {"frequency_cm-1": 113, "symmetry": "Bg", "allowed_in": "Raman", "gruneisen_parameter": 1.6, "slope_cm-1_per_GPa": 1.4, "kinetic_energy_and_motion": "Ca 38%, O 36%, Nb 26%"}, {"frequency_cm-1": 115, "symmetry": "Bu", "allowed_in": "infrared", "gruneisen_parameter": 1.2, "slope_cm-1_per_GPa": 1.1, "kinetic_energy_and_motion": "Ca 40%, Nb 33%, O 27%"}, {"frequency_cm-1": 124, "symmetry": "Bu", "allowed_in": "infrared", "gruneisen_parameter": 0.9, "slope_cm-1_per_GPa": 0.8, "kinetic_energy_and_motion": "Ca 68%, O 23%"}, {"frequency_cm-1": 128, "symmetry": "Bu", "allowed_in": "infrared", "gruneisen_parameter": 1.5, "slope_cm-1_per_GPa": 1.5, "kinetic_energy_and_motion": "Nb 37%, Ca 36%, O 27%"}, {"frequency_cm-1": 128, "symmetry": "Au", "allowed_in": "infrared", "gruneisen_parameter": 1.0, "slope_cm-1_per_GPa": 1.0, "kinetic_energy_and_motion": "Ca 49%, Nb 27%, O 24%"}, {"frequency_cm-1": 129, "symmetry": "Ag", "allowed_in": "Raman", "gruneisen_parameter": 1.4, "slope_cm-1_per_GPa": 1.3, "kinetic_energy_and_motion": "Nb 44%, Ca 36%, O 20%"}, {"frequency_cm-1": 132, "symmetry": "Ag", "allowed_in": "Raman", "gruneisen_parameter": 2.1, "slope_cm-1_per_GPa": 2.1, "kinetic_energy_and_motion": "Ca 58%, Nb 27%, O 16%"}, {"frequency_cm-1": 137, "symmetry": "Bg", "allowed_in": "Raman", "gruneisen_parameter": 1.8, "slope_cm-1_per_GPa": 1.9, "kinetic_energy_and_motion": "Nb 50%, O 34%, Ca 16%"}, {"frequency_cm-1": 138, "symmetry": "Au", "allowed_in": "infrared", "gruneisen_parameter": 0.8, "slope_cm-1_per_GPa": 0.8, "kinetic_energy_and_motion": "Ca 45%, O 30%, Nb 24%"}, {"frequency_cm-1": 140, "symmetry": "Au", "allowed_in": "infrared", "gruneisen_parameter": 1.2, "slope_cm-1_per_GPa": 1.3, "kinetic_energy_and_motion": "Ca 51%, O 37%"}, {"frequency_cm-1": 141, "symmetry": "Bu", "allowed_in": "infrared", "gruneisen_parameter": 1.1, "slope_cm-1_per_GPa": 1.1, "kinetic_energy_and_motion": "Ca 52%, O 33%, Nb 15%"}, {"frequency_cm-1": 145, "symmetry": "Bg", "allowed_in": "Raman", "gruneisen_parameter": 1.8, "slope_cm-1_per_GPa": 2.0, "kinetic_energy_and_motion": "O 36%, Ca 35%, Nb 29%"}, {"frequency_cm-1": 147, "symmetry": "Ag", "allowed_in": "Raman", "gruneisen_parameter": 1.3, "slope_cm-1_per_GPa": 1.4, "kinetic_energy_and_motion": "Nb 38%, Ca 33%, O 29%"}, {"frequency_cm-1": 147, "symmetry": "Bg", "allowed_in": "Raman", "gruneisen_parameter": 1.8, "slope_cm-1_per_GPa": 2.0, "kinetic_energy_and_motion": "Ca 59%, O 25%, Nb 16%"}, {"frequency_cm-1": 148, "symmetry": "Au", "allowed_in": "infrared", "gruneisen_parameter": 1.5, "slope_cm-1_per_GPa": 1.8, "kinetic_energy_and_motion": "Ca 65%, O 24%"}, {"frequency_cm-1": 151, "symmetry": "Au", "allowed_in": "infrared", "gruneisen_parameter": 0.6, "slope_cm-1_per_GPa": 0.7, "kinetic_energy_and_motion": "Ca 56%, O 36%"}, {"frequency_cm-1": 154, "symmetry": "Ag", "allowed_in": "Raman", "gruneisen_parameter": 2.9, "slope_cm-1_per_GPa": 3.5, "kinetic_energy_and_motion": "O 42%, Ca 35%, Nb 23%"}, {"frequency_cm-1": 155, "symmetry": "Bu", "allowed_in": "infrared", "gruneisen_parameter": 1.6, "slope_cm-1_per_GPa": 1.9, "kinetic_energy_and_motion": "Ca 74%, O 17%"}, {"frequency_cm-1": 161, "symmetry": "Au", "allowed_in": "infrared", "gruneisen_parameter": 1.2, "slope_cm-1_per_GPa": 1.4, "kinetic_energy_and_motion": "Ca 41%, Nb 34%, O 26%"}, {"frequency_cm-1": 163, "symmetry": "Ag", "allowed_in": "Raman", "gruneisen_parameter": 2.6, "slope_cm-1_per_GPa": 3.3, "kinetic_energy_and_motion": "O 48%, Ca 46%"}, {"frequency_cm-1": 167, "symmetry": "Au", "allowed_in": "infrared", "gruneisen_parameter": 1.5, "slope_cm-1_per_GPa": 1.9, "kinetic_energy_and_motion": "Ca 54%, O 26%, Nb 20%"}, {"frequency_cm-1": 168, "symmetry": "Bu", "allowed_in": "infrared", "gruneisen_parameter": 0.6, "slope_cm-1_per_GPa": 0.8, "kinetic_energy_and_motion": "Ca 61%, O 26%"}, {"frequency_cm-1": 171, "symmetry": "Bg", "allowed_in": "Raman", "gruneisen_parameter": 2.33, "slope_cm-1_per_GPa": 3.1, "kinetic_energy_and_motion": "Ca 59%, O 25%, Nb 16%"}, {"frequency_cm-1": 177, "symmetry": "Bu", "allowed_in": "infrared", "gruneisen_parameter": 1.22, "slope_cm-1_per_GPa": 1.7, "kinetic_energy_and_motion": "Ca 68%, Nb 17%"}, {"frequency_cm-1": 178, "symmetry": "Ag", "allowed_in": "Raman", "gruneisen_parameter": 1.05, "slope_cm-1_per_GPa": 1.4, "kinetic_energy_and_motion": "O 62%, Ca 31%"}, {"frequency_cm-1": 178, "symmetry": "Au", "allowed_in": "infrared", "gruneisen_parameter": 2.12, "slope_cm-1_per_GPa": 2.9, "kinetic_energy_and_motion": "O 50%, Ca 46%"}, {"frequency_cm-1": 178, "symmetry": "Bg", "allowed_in": "Raman", "gruneisen_parameter": 1.17, "slope_cm-1_per_GPa": 1.6, "kinetic_energy_and_motion": "Ca 45%, O 42%"}, {"frequency_cm-1": 183, "symmetry": "Ag", "allowed_in": "Raman", "gruneisen_parameter": 1.36, "slope_cm-1_per_GPa": 1.9, "kinetic_energy_and_motion": "O 52%, Ca 45%"}, {"frequency_cm-1": 187, "symmetry": "Bg", "allowed_in": "Raman", "gruneisen_parameter": 1.22, "slope_cm-1_per_GPa": 1.8, "kinetic_energy_and_motion": "Ca 56%, O 28%, Nb 16%"}, {"frequency_cm-1": 189, "symmetry": "Au", "allowed_in": "infrared", "gruneisen_parameter": 1.62, "slope_cm-1_per_GPa": 2.3, "kinetic_energy_and_motion": "O 46%, Ca 45%"}, {"frequency_cm-1": 191, "symmetry": "Bu", "allowed_in": "infrared", "gruneisen_parameter": 1.47, "slope_cm-1_per_GPa": 2.2, "kinetic_energy_and_motion": "O 37%, Ca 35%, Nb 28%"}, {"frequency_cm-1": 194, "symmetry": "Bu", "allowed_in": "infrared", "gruneisen_parameter": 1.29, "slope_cm-1_per_GPa": 1.9, "kinetic_energy_and_motion": "O 63%, Ca 19%, Nb 18%"}, {"frequency_cm-1": 196, "symmetry": "Au", "allowed_in": "infrared", "gruneisen_parameter": 2.01, "slope_cm-1_per_GPa": 3.0, "kinetic_energy_and_motion": "Ca 50%, Nb 33%, O 18%"}, {"frequency_cm-1": 196, "symmetry": "Ag", "allowed_in": "Raman", "gruneisen_parameter": 2.36, "slope_cm-1_per_GPa": 3.5, "kinetic_energy_and_motion": "Ca 44%, Nb 33%, O 23%"}, {"frequency_cm-1": 198, "symmetry": "Bg", "allowed_in": "Raman", "gruneisen_parameter": 1.55, "slope_cm-1_per_GPa": 2.4, "kinetic_energy_and_motion": "Ca 54%, O 32%"}, {"frequency_cm-1": 199, "symmetry": "Bg", "allowed_in": "Raman", "gruneisen_parameter": 1.74, "slope_cm-1_per_GPa": 2.7, "kinetic_energy_and_motion": "O 46%, Ca 33%, Nb 21%"}, {"frequency_cm-1": 200, "symmetry": "Bu", "allowed_in": "infrared", "gruneisen_parameter": 1.42, "slope_cm-1_per_GPa": 2.2, "kinetic_energy_and_motion": "O 58%, Ca 35%"}, {"frequency_cm-1": 206, "symmetry": "Ag", "allowed_in": "Raman", "gruneisen_parameter": 2.01, "slope_cm-1_per_GPa": 3.2, "kinetic_energy_and_motion": "Ca 49%, O 39%"}, {"frequency_cm-1": 206, "symmetry": "Au", "allowed_in": "infrared", "gruneisen_parameter": 1.19, "slope_cm-1_per_GPa": 1.9, "kinetic_energy_and_motion": "O 51%, Ca 36%"}, {"frequency_cm-1": 209, "symmetry": "Bg", "allowed_in": "Raman", "gruneisen_parameter": 1.89, "slope_cm-1_per_GPa": 3.0, "kinetic_energy_and_motion": "Ca 50%, O 40%"}, {"frequency_cm-1": 209, "symmetry": "Bu", "allowed_in": "infrared", "gruneisen_parameter": 1.87, "slope_cm-1_per_GPa": 3.0, "kinetic_energy_and_motion": "O 44%, Ca 35%, Nb 21%"}, {"frequency_cm-1": 212, "symmetry": "Ag", "allowed_in": "Raman", "gruneisen_parameter": 1.19, "slope_cm-1_per_GPa": 1.9, "kinetic_energy_and_motion": "O 38%, Ca 37%, Nb 26%"}, {"frequency_cm-1": 215, "symmetry": "Au", "allowed_in": "infrared", "gruneisen_parameter": 1.29, "slope_cm-1_per_GPa": 2.1, "kinetic_energy_and_motion": "Ca 50%, O 42%"}, {"frequency_cm-1": 215, "symmetry": "Bu", "allowed_in": "infrared", "gruneisen_parameter": 1.91, "slope_cm-1_per_GPa": 3.2, "kinetic_energy_and_motion": "Ca 53%, O 38%"}, {"frequency_cm-1": 218, "symmetry": "Bu", "allowed_in": "infrared", "gruneisen_parameter": 1.41, "slope_cm-1_per_GPa": 2.4, "kinetic_energy_and_motion": "Ca 58%, O 37%"}, {"frequency_cm-1": 221, "symmetry": "Au", "allowed_in": "infrared", "gruneisen_parameter": 0.95, "slope_cm-1_per_GPa": 1.6, "kinetic_energy_and_motion": "O 48%, Ca 46%"}, {"frequency_cm-1": 224, "symmetry": "Ag", "allowed_in": "Raman", "gruneisen_parameter": 1.17, "slope_cm-1_per_GPa": 2.0, "kinetic_energy_and_motion": "Ca 61%, O 33%"}, {"frequency_cm-1": 226, "symmetry": "Bg", "allowed_in": "Raman", "gruneisen_parameter": 1.39, "slope_cm-1_per_GPa": 2.4, "kinetic_energy_and_motion": "O 46%, Ca 36%, Nb 18%"}, {"frequency_cm-1": 230, "symmetry": "Bu", "allowed_in": "infrared", "gruneisen_parameter": 2.33, "slope_cm-1_per_GPa": 4.1, "kinetic_energy_and_motion": "Ca 60%, O 21%, Nb 19%"}, {"frequency_cm-1": 231, "symmetry": "Ag", "allowed_in": "Raman", "gruneisen_parameter": 1.02, "slope_cm-1_per_GPa": 1.8, "kinetic_energy_and_motion": "O 44%, Ca 38%, Nb 18%"}, {"frequency_cm-1": 232, "symmetry": "Bg", "allowed_in": "Raman", "gruneisen_parameter": 1.92, "slope_cm-1_per_GPa": 3.4, "kinetic_energy_and_motion": "O 51%, Ca 34%, Nb 15%"}, {"frequency_cm-1": 235, "symmetry": "Au", "allowed_in": "infrared", "gruneisen_parameter": 1.54, "slope_cm-1_per_GPa": 2.8, "kinetic_energy_and_motion": "Ca 49%, O 48%"}, {"frequency_cm-1": 236, "symmetry": "Bg", "allowed_in": "Raman", "gruneisen_parameter": 2.21, "slope_cm-1_per_GPa": 4.0, "kinetic_energy_and_motion": "Ca 49%, O 35%, Nb 16%"}, {"frequency_cm-1": 237, "symmetry": "Bu", "allowed_in": "infrared", "gruneisen_parameter": 1.31, "slope_cm-1_per_GPa": 2.4, "kinetic_energy_and_motion": "Ca 53%, O 37%"}, {"frequency_cm-1": 240, "symmetry": "Au", "allowed_in": "infrared", "gruneisen_parameter": 1.42, "slope_cm-1_per_GPa": 2.6, "kinetic_energy_and_motion": "O 51%, Ca 47%"}, {"frequency_cm-1": 242, "symmetry": "Bu", "allowed_in": "infrared", "gruneisen_parameter": 1.81, "slope_cm-1_per_GPa": 3.4, "kinetic_energy_and_motion": "Ca 60%, O 32%"}, {"frequency_cm-1": 245, "symmetry": "Ag", "allowed_in": "Raman", "gruneisen_parameter": 1.73, "slope_cm-1_per_GPa": 3.3, "kinetic_energy_and_motion": "O 42%, Ca 40%, Nb 18%"}, {"frequency_cm-1": 253, "symmetry": "Au", "allowed_in": "infrared", "gruneisen_parameter": 1.24, "slope_cm-1_per_GPa": 2.4, "kinetic_energy_and_motion": "O 46%, Ca 43%"}, {"frequency_cm-1": 256, "symmetry": "Bg", "allowed_in": "Raman", "gruneisen_parameter": 2.06, "slope_cm-1_per_GPa": 4.0, "kinetic_energy_and_motion": "O 52%, Ca 35%"}, {"frequency_cm-1": 259, "symmetry": "Au", "allowed_in": "infrared", "gruneisen_parameter": 1.63, "slope_cm-1_per_GPa": 3.2, "kinetic_energy_and_motion": "Ca 49%, O 42%"}, {"frequency_cm-1": 261, "symmetry": "Bg", "allowed_in": "Raman", "gruneisen_parameter": 1.67, "slope_cm-1_per_GPa": 3.3, "kinetic_energy_and_motion": "O 58%, Ca 37%"}, {"frequency_cm-1": 262, "symmetry": "Ag", "allowed_in": "Raman", "gruneisen_parameter": 1.59, "slope_cm-1_per_GPa": 3.2, "kinetic_energy_and_motion": "Ca 53%, O 40%"}, {"frequency_cm-1": 265, "symmetry": "Bu", "allowed_in": "infrared", "gruneisen_parameter": 1.61, "slope_cm-1_per_GPa": 3.3, "kinetic_energy_and_motion": "Ca 61%, O 28%"}, {"frequency_cm-1": 268, "symmetry": "Ag", "allowed_in": "Raman", "gruneisen_parameter": 1.97, "slope_cm-1_per_GPa": 4.1, "kinetic_energy_and_motion": "O 62%, Ca 25%"}, {"frequency_cm-1": 269, "symmetry": "Ag", "allowed_in": "Raman", "gruneisen_parameter": 0.94, "slope_cm-1_per_GPa": 1.9, "kinetic_energy_and_motion": "O 52%, Ca 32%, Nb 16%"}, {"frequency_cm-1": 271, "symmetry": "Au", "allowed_in": "infrared", "gruneisen_parameter": 1.76, "slope_cm-1_per_GPa": 3.7, "kinetic_energy_and_motion": "Ca 74%, O 19%"}, {"frequency_cm-1": 274, "symmetry": "Au", "allowed_in": "infrared", "gruneisen_parameter": 1.22, "slope_cm-1_per_GPa": 2.6, "kinetic_energy_and_motion": "O 51%, Ca 34%"}, {"frequency_cm-1": 281, "symmetry": "Ag", "allowed_in": "Raman", "gruneisen_parameter": 1.34, "slope_cm-1_per_GPa": 2.9, "kinetic_energy_and_motion": "O 64%, Ca 22%"}, {"frequency_cm-1": 283, "symmetry": "Bg", "allowed_in": "Raman", "gruneisen_parameter": 2.21, "slope_cm-1_per_GPa": 4.8, "kinetic_energy_and_motion": "O 51%, Ca 31%, Nb 19%"}, {"frequency_cm-1": 286, "symmetry": "Bu", "allowed_in": "infrared", "gruneisen_parameter": 1.43, "slope_cm-1_per_GPa": 3.1, "kinetic_energy_and_motion": "Ca 57%, O 39%"}, {"frequency_cm-1": 286, "symmetry": "Au", "allowed_in": "infrared", "gruneisen_parameter": 2.11, "slope_cm-1_per_GPa": 4.6, "kinetic_energy_and_motion": "O 64%, Ca 30%"}, {"frequency_cm-1": 289, "symmetry": "Bu", "allowed_in": "infrared", "gruneisen_parameter": 1.26, "slope_cm-1_per_GPa": 2.8, "kinetic_energy_and_motion": "Ca 58%, O 41%"}, {"frequency_cm-1": 291, "symmetry": "Bg", "allowed_in": "Raman", "gruneisen_parameter": 1.13, "slope_cm-1_per_GPa": 2.5, "kinetic_energy_and_motion": "O 60%, Ca 26%"}, {"frequency_cm-1": 293, "symmetry": "Au", "allowed_in": "infrared", "gruneisen_parameter": 1.41, "slope_cm-1_per_GPa": 3.2, "kinetic_energy_and_motion": "O 57%, Ca 41%"}, {"frequency_cm-1": 294, "symmetry": "Bu", "allowed_in": "infrared", "gruneisen_parameter": 1.36, "slope_cm-1_per_GPa": 3.1, "kinetic_energy_and_motion": "O 48%, Ca 44%"}, {"frequency_cm-1": 294, "symmetry": "Ag", "allowed_in": "Raman", "gruneisen_parameter": 0.8, "slope_cm-1_per_GPa": 1.8, "kinetic_energy_and_motion": "O 48%, Ca 28%, Nb 24%"}, {"frequency_cm-1": 298, "symmetry": "Ag", "allowed_in": "Raman", "gruneisen_parameter": 1.67, "slope_cm-1_per_GPa": 3.8, "kinetic_energy_and_motion": "O 78%"}, {"frequency_cm-1": 299, "symmetry": "Bu", "allowed_in": "infrared", "gruneisen_parameter": 1.37, "slope_cm-1_per_GPa": 3.1, "kinetic_energy_and_motion": "O 46%, Ca 44%"}, {"frequency_cm-1": 305, "symmetry": "Bu", "allowed_in": "infrared", "gruneisen_parameter": 1.84, "slope_cm-1_per_GPa": 4.3, "kinetic_energy_and_motion": "O 39%, Ca 37%, Nb 24%"}, {"frequency_cm-1": 305, "symmetry": "Au", "allowed_in": "infrared", "gruneisen_parameter": 1.22, "slope_cm-1_per_GPa": 2.9, "kinetic_energy_and_motion": "Ca 43%, O 37%, Nb 20%"}, {"frequency_cm-1": 306, "symmetry": "Bg", "allowed_in": "Raman", "gruneisen_parameter": 1.2, "slope_cm-1_per_GPa": 2.8, "kinetic_energy_and_motion": "O 71%, Nb 17%"}, {"frequency_cm-1": 313, "symmetry": "Au", "allowed_in": "infrared", "gruneisen_parameter": 1.21, "slope_cm-1_per_GPa": 2.9, "kinetic_energy_and_motion": "Ca 57%, O 32%"}, {"frequency_cm-1": 315, "symmetry": "Ag", "allowed_in": "Raman", "gruneisen_parameter": 1.06, "slope_cm-1_per_GPa": 2.6, "kinetic_energy_and_motion": "O 73%, Nb 18%"}, {"frequency_cm-1": 322, "symmetry": "Au", "allowed_in": "infrared", "gruneisen_parameter": 1.39, "slope_cm-1_per_GPa": 3.4, "kinetic_energy_and_motion": "O 48%, Ca 40%"}, {"frequency_cm-1": 323, "symmetry": "Bu", "allowed_in": "infrared", "gruneisen_parameter": 1.74, "slope_cm-1_per_GPa": 4.3, "kinetic_energy_and_motion": "O 48%, Ca 42%"}, {"frequency_cm-1": 327, "symmetry": "Ag", "allowed_in": "Raman", "gruneisen_parameter": 1.16, "slope_cm-1_per_GPa": 2.9, "kinetic_energy_and_motion": "O 68%, Nb 23%"}, {"frequency_cm-1": 328, "symmetry": "Bu", "allowed_in": "infrared", "gruneisen_parameter": 1.31, "slope_cm-1_per_GPa": 3.3, "kinetic_energy_and_motion": "O 50%, Ca 37%"}, {"frequency_cm-1": 328, "symmetry": "Au", "allowed_in": "infrared", "gruneisen_parameter": 1.23, "slope_cm-1_per_GPa": 3.1, "kinetic_energy_and_motion": "O 53%, Ca 38%"}, {"frequency_cm-1": 328, "symmetry": "Bg", "allowed_in": "Raman", "gruneisen_parameter": 1.06, "slope_cm-1_per_GPa": 2.7, "kinetic_energy_and_motion": "O 68%, Nb 17%"}, {"frequency_cm-1": 332, "symmetry": "Ag", "allowed_in": "Raman", "gruneisen_parameter": 1.24, "slope_cm-1_per_GPa": 3.1, "kinetic_energy_and_motion": "O 65%, Nb 22%"}, {"frequency_cm-1": 334, "symmetry": "Bg", "allowed_in": "Raman", "gruneisen_parameter": 1.19, "slope_cm-1_per_GPa": 3.1, "kinetic_energy_and_motion": "O 63%, Ca 20%, Nb 18%"}, {"frequency_cm-1": 335, "symmetry": "Bu", "allowed_in": "infrared", "gruneisen_parameter": 1.43, "slope_cm-1_per_GPa": 3.7, "kinetic_energy_and_motion": "O 44%, Ca 41%"}, {"frequency_cm-1": 345, "symmetry": "Au", "allowed_in": "infrared", "gruneisen_parameter": 1.41, "slope_cm-1_per_GPa": 3.7, "kinetic_energy_and_motion": "O 49%, Nb 27%, Ca 24%"}, {"frequency_cm-1": 347, "symmetry": "Ag", "allowed_in": "Raman", "gruneisen_parameter": 1.07, "slope_cm-1_per_GPa": 2.9, "kinetic_energy_and_motion": "O 79%, Nb 16%"}, {"frequency_cm-1": 350, "symmetry": "Bu", "allowed_in": "infrared", "gruneisen_parameter": 0.63, "slope_cm-1_per_GPa": 1.7, "kinetic_energy_and_motion": "O 50%, Nb 25%, Ca 25%"}, {"frequency_cm-1": 354, "symmetry": "Au", "allowed_in": "infrared", "gruneisen_parameter": 1.35, "slope_cm-1_per_GPa": 3.7, "kinetic_energy_and_motion": "O 47%, Ca 34%, Nb 19%"}, {"frequency_cm-1": 361, "symmetry": "Bu", "allowed_in": "infrared", "gruneisen_parameter": 1.67, "slope_cm-1_per_GPa": 4.6, "kinetic_energy_and_motion": "O 70%, Ca 19%"}, {"frequency_cm-1": 362, "symmetry": "Bg", "allowed_in": "Raman", "gruneisen_parameter": 0.71, "slope_cm-1_per_GPa": 2.0, "kinetic_energy_and_motion": "O 69%, Nb 23%"}, {"frequency_cm-1": 366, "symmetry": "Bg", "allowed_in": "Raman", "gruneisen_parameter": 1.08, "slope_cm-1_per_GPa": 3.0, "kinetic_energy_and_motion": "O 89%"}, {"frequency_cm-1": 371, "symmetry": "Au", "allowed_in": "infrared", "gruneisen_parameter": 1.39, "slope_cm-1_per_GPa": 4.0, "kinetic_energy_and_motion": "O 62%, Ca 21%, Nb 17%"}, {"frequency_cm-1": 371, "symmetry": "Ag", "allowed_in": "Raman", "gruneisen_parameter": 1.42, "slope_cm-1_per_GPa": 4.0, "kinetic_energy_and_motion": "O 97%"}, {"frequency_cm-1": 376, "symmetry": "Au", "allowed_in": "infrared", "gruneisen_parameter": 1.53, "slope_cm-1_per_GPa": 4.4, "kinetic_energy_and_motion": "O 79%, Ca 17%"}, {"frequency_cm-1": 383, "symmetry": "Au", "allowed_in": "infrared", "gruneisen_parameter": 1.12, "slope_cm-1_per_GPa": 3.3, "kinetic_energy_and_motion": "O 85%"}, {"frequency_cm-1": 386, "symmetry": "Ag", "allowed_in": "Raman", "gruneisen_parameter": 1.05, "slope_cm-1_per_GPa": 3.1, "kinetic_energy_and_motion": "O 93%"}, {"frequency_cm-1": 390, "symmetry": "Bg", "allowed_in": "Raman", "gruneisen_parameter": 0.56, "slope_cm-1_per_GPa": 1.7, "kinetic_energy_and_motion": "O 76%, Nb 20%"}, {"frequency_cm-1": 396, "symmetry": "Ag", "allowed_in": "Raman", "gruneisen_parameter": 1.29, "slope_cm-1_per_GPa": 3.9, "kinetic_energy_and_motion": "O 91%"}, {"frequency_cm-1": 397, "symmetry": "Bu", "allowed_in": "infrared", "gruneisen_parameter": 0.85, "slope_cm-1_per_GPa": 2.6, "kinetic_energy_and_motion": "O 79%"}, {"frequency_cm-1": 401, "symmetry": "Au", "allowed_in": "infrared", "gruneisen_parameter": 1.33, "slope_cm-1_per_GPa": 4.1, "kinetic_energy_and_motion": "O 81%, Ca 16%"}, {"frequency_cm-1": 401, "symmetry": "Ag", "allowed_in": "Raman", "gruneisen_parameter": 1.01, "slope_cm-1_per_GPa": 3.1, "kinetic_energy_and_motion": "O 83%"}, {"frequency_cm-1": 410, "symmetry": "Bu", "allowed_in": "infrared", "gruneisen_parameter": 1.24, "slope_cm-1_per_GPa": 3.9, "kinetic_energy_and_motion": "O 90%"}, {"frequency_cm-1": 411, "symmetry": "Bg", "allowed_in": "Raman", "gruneisen_parameter": 1.02, "slope_cm-1_per_GPa": 3.2, "kinetic_energy_and_motion": "O 90%"}, {"frequency_cm-1": 413, "symmetry": "Bg", "allowed_in": "Raman", "gruneisen_parameter": 1.02, "slope_cm-1_per_GPa": 3.2, "kinetic_energy_and_motion": "O 92%"}, {"frequency_cm-1": 416, "symmetry": "Bu", "allowed_in": "infrared", "gruneisen_parameter": 0.99, "slope_cm-1_per_GPa": 3.1, "kinetic_energy_and_motion": "O 67%, Nb 20%"}, {"frequency_cm-1": 425, "symmetry": "Au", "allowed_in": "infrared", "gruneisen_parameter": 0.94, "slope_cm-1_per_GPa": 3.0, "kinetic_energy_and_motion": "O 80%"}, {"frequency_cm-1": 426, "symmetry": "Bu", "allowed_in": "infrared", "gruneisen_parameter": 1.02, "slope_cm-1_per_GPa": 3.3, "kinetic_energy_and_motion": "O 90%"}, {"frequency_cm-1": 434, "symmetry": "Bg", "allowed_in": "Raman", "gruneisen_parameter": 0.97, "slope_cm-1_per_GPa": 3.2, "kinetic_energy_and_motion": "O 93%"}, {"frequency_cm-1": 440, "symmetry": "Bu", "allowed_in": "infrared", "gruneisen_parameter": 1.0, "slope_cm-1_per_GPa": 3.4, "kinetic_energy_and_motion": "O 92%"}, {"frequency_cm-1": 445, "symmetry": "Bg", "allowed_in": "Raman", "gruneisen_parameter": 0.95, "slope_cm-1_per_GPa": 3.2, "kinetic_energy_and_motion": "O 97%"}, {"frequency_cm-1": 445, "symmetry": "Au", "allowed_in": "infrared", "gruneisen_parameter": 1.1, "slope_cm-1_per_GPa": 3.8, "kinetic_energy_and_motion": "O 92%"}, {"frequency_cm-1": 446, "symmetry": "Ag", "allowed_in": "Raman", "gruneisen_parameter": 1.08, "slope_cm-1_per_GPa": 3.7, "kinetic_energy_and_motion": "O 95%"}, {"frequency_cm-1": 448, "symmetry": "Ag", "allowed_in": "Raman", "gruneisen_parameter": 0.98, "slope_cm-1_per_GPa": 3.4, "kinetic_energy_and_motion": "O 92%"}, {"frequency_cm-1": 454, "symmetry": "Bg", "allowed_in": "Raman", "gruneisen_parameter": 0.91, "slope_cm-1_per_GPa": 3.2, "kinetic_energy_and_motion": "O 88%"}, {"frequency_cm-1": 461, "symmetry": "Ag", "allowed_in": "Raman", "gruneisen_parameter": 0.92, "slope_cm-1_per_GPa": 3.3, "kinetic_energy_and_motion": "O 94%"}, {"frequency_cm-1": 462, "symmetry": "Bu", "allowed_in": "infrared", "gruneisen_parameter": 1.13, "slope_cm-1_per_GPa": 4.0, "kinetic_energy_and_motion": "O 82%"}, {"frequency_cm-1": 463, "symmetry": "Bg", "allowed_in": "Raman", "gruneisen_parameter": 0.68, "slope_cm-1_per_GPa": 2.4, "kinetic_energy_and_motion": "O 97%"}, {"frequency_cm-1": 463, "symmetry": "Au", "allowed_in": "infrared", "gruneisen_parameter": 1.18, "slope_cm-1_per_GPa": 4.2, "kinetic_energy_and_motion": "O 88%"}, {"frequency_cm-1": 467, "symmetry": "Bu", "allowed_in": "infrared", "gruneisen_parameter": 0.9, "slope_cm-1_per_GPa": 3.2, "kinetic_energy_and_motion": "O 96%"}, {"frequency_cm-1": 472, "symmetry": "Bu", "allowed_in": "infrared", "gruneisen_parameter": 0.87, "slope_cm-1_per_GPa": 3.2, "kinetic_energy_and_motion": "O 96%"}, {"frequency_cm-1": 472, "symmetry": "Au", "allowed_in": "infrared", "gruneisen_parameter": 1.11, "slope_cm-1_per_GPa": 4.0, "kinetic_energy_and_motion": "O 91%"}, {"frequency_cm-1": 475, "symmetry": "Bg", "allowed_in": "Raman", "gruneisen_parameter": 0.88, "slope_cm-1_per_GPa": 3.2, "kinetic_energy_and_motion": "O 99%"}, {"frequency_cm-1": 483, "symmetry": "Ag", "allowed_in": "Raman", "gruneisen_parameter": 1.29, "slope_cm-1_per_GPa": 4.8, "kinetic_energy_and_motion": "O 96%; stretches Nb–O"}, {"frequency_cm-1": 485, "symmetry": "Bu", "allowed_in": "infrared", "gruneisen_parameter": 1.17, "slope_cm-1_per_GPa": 4.3, "kinetic_energy_and_motion": "O 97%; stretches Nb–O"}, {"frequency_cm-1": 486, "symmetry": "Bg", "allowed_in": "Raman", "gruneisen_parameter": 1.14, "slope_cm-1_per_GPa": 4.2, "kinetic_energy_and_motion": "O 98%; stretches Nb–O"}, {"frequency_cm-1": 487, "symmetry": "Au", "allowed_in": "infrared", "gruneisen_parameter": 1.14, "slope_cm-1_per_GPa": 4.3, "kinetic_energy_and_motion": "O 88%; stretches Nb–O"}, {"frequency_cm-1": 497, "symmetry": "Ag", "allowed_in": "Raman", "gruneisen_parameter": 1.06, "slope_cm-1_per_GPa": 4.0, "kinetic_energy_and_motion": "O 98%; stretches Nb–O"}, {"frequency_cm-1": 498, "symmetry": "Au", "allowed_in": "infrared", "gruneisen_parameter": 1.07, "slope_cm-1_per_GPa": 4.1, "kinetic_energy_and_motion": "O 96%; stretches Nb–O"}, {"frequency_cm-1": 507, "symmetry": "Bg", "allowed_in": "Raman", "gruneisen_parameter": 1.26, "slope_cm-1_per_GPa": 4.9, "kinetic_energy_and_motion": "O 94%; stretches Nb–O"}, {"frequency_cm-1": 516, "symmetry": "Ag", "allowed_in": "Raman", "gruneisen_parameter": 0.7, "slope_cm-1_per_GPa": 2.8, "kinetic_energy_and_motion": "O 97%; stretches Nb–O"}, {"frequency_cm-1": 517, "symmetry": "Bu", "allowed_in": "infrared", "gruneisen_parameter": 1.06, "slope_cm-1_per_GPa": 4.2, "kinetic_energy_and_motion": "O 88%; stretches Nb–O"}, {"frequency_cm-1": 520, "symmetry": "Au", "allowed_in": "infrared", "gruneisen_parameter": 0.71, "slope_cm-1_per_GPa": 2.8, "kinetic_energy_and_motion": "O 95%; stretches Nb–O"}, {"frequency_cm-1": 535, "symmetry": "Bu", "allowed_in": "infrared", "gruneisen_parameter": 1.15, "slope_cm-1_per_GPa": 4.7, "kinetic_energy_and_motion": "O 89%; stretches Nb–O"}, {"frequency_cm-1": 590, "symmetry": "Au", "allowed_in": "infrared", "gruneisen_parameter": 1.0, "slope_cm-1_per_GPa": 4.5, "kinetic_energy_and_motion": "O 91%; stretches Nb–O"}, {"frequency_cm-1": 594, "symmetry": "Bu", "allowed_in": "infrared", "gruneisen_parameter": 1.01, "slope_cm-1_per_GPa": 4.6, "kinetic_energy_and_motion": "O 92%; stretches Nb–O"}, {"frequency_cm-1": 595, "symmetry": "Ag", "allowed_in": "Raman", "gruneisen_parameter": 1.06, "slope_cm-1_per_GPa": 4.8, "kinetic_energy_and_motion": "O 91%; stretches Nb–O"}, {"frequency_cm-1": 596, "symmetry": "Bg", "allowed_in": "Raman", "gruneisen_parameter": 1.13, "slope_cm-1_per_GPa": 5.2, "kinetic_energy_and_motion": "O 93%; stretches Nb–O"}, {"frequency_cm-1": 601, "symmetry": "Bg", "allowed_in": "Raman", "gruneisen_parameter": 0.85, "slope_cm-1_per_GPa": 3.9, "kinetic_energy_and_motion": "O 90%; stretches Nb–O"}, {"frequency_cm-1": 601, "symmetry": "Bu", "allowed_in": "infrared", "gruneisen_parameter": 0.79, "slope_cm-1_per_GPa": 3.6, "kinetic_energy_and_motion": "O 91%; stretches Nb–O"}, {"frequency_cm-1": 606, "symmetry": "Ag", "allowed_in": "Raman", "gruneisen_parameter": 0.82, "slope_cm-1_per_GPa": 3.8, "kinetic_energy_and_motion": "O 92%; stretches Nb–O"}, {"frequency_cm-1": 608, "symmetry": "Au", "allowed_in": "infrared", "gruneisen_parameter": 1.04, "slope_cm-1_per_GPa": 4.9, "kinetic_energy_and_motion": "O 92%; stretches Nb–O"}, {"frequency_cm-1": 618, "symmetry": "Au", "allowed_in": "infrared", "gruneisen_parameter": 0.69, "slope_cm-1_per_GPa": 3.2, "kinetic_energy_and_motion": "O 90%; stretches Nb–O"}, {"frequency_cm-1": 619, "symmetry": "Bu", "allowed_in": "infrared", "gruneisen_parameter": 0.92, "slope_cm-1_per_GPa": 4.4, "kinetic_energy_and_motion": "O 89%; stretches Nb–O"}, {"frequency_cm-1": 622, "symmetry": "Bg", "allowed_in": "Raman", "gruneisen_parameter": 0.82, "slope_cm-1_per_GPa": 3.9, "kinetic_energy_and_motion": "O 90%; stretches Nb–O"}, {"frequency_cm-1": 622, "symmetry": "Ag", "allowed_in": "Raman", "gruneisen_parameter": 0.83, "slope_cm-1_per_GPa": 4.0, "kinetic_energy_and_motion": "O 92%; stretches Nb–O"}, {"frequency_cm-1": 642, "symmetry": "Au", "allowed_in": "infrared", "gruneisen_parameter": 0.69, "slope_cm-1_per_GPa": 3.4, "kinetic_energy_and_motion": "O 89%; stretches Nb–O"}, {"frequency_cm-1": 650, "symmetry": "Bu", "allowed_in": "infrared", "gruneisen_parameter": 0.7, "slope_cm-1_per_GPa": 3.5, "kinetic_energy_and_motion": "O 85%; stretches Nb–O"}, {"frequency_cm-1": 704, "symmetry": "Bg", "allowed_in": "Raman", "gruneisen_parameter": 1.12, "slope_cm-1_per_GPa": 6.1, "kinetic_energy_and_motion": "O 85%; stretches Nb–O"}, {"frequency_cm-1": 714, "symmetry": "Ag", "allowed_in": "Raman", "gruneisen_parameter": 0.79, "slope_cm-1_per_GPa": 4.3, "kinetic_energy_and_motion": "O 91%; stretches Nb–O"}, {"frequency_cm-1": 735, "symmetry": "Bg", "allowed_in": "Raman", "gruneisen_parameter": 0.75, "slope_cm-1_per_GPa": 4.2, "kinetic_energy_and_motion": "O 86%; stretches Nb–O"}, {"frequency_cm-1": 776, "symmetry": "Au", "allowed_in": "infrared", "gruneisen_parameter": 0.75, "slope_cm-1_per_GPa": 4.5, "kinetic_energy_and_motion": "O 94%; stretches Nb–O"}, {"frequency_cm-1": 778, "symmetry": "Ag", "allowed_in": "Raman", "gruneisen_parameter": 0.71, "slope_cm-1_per_GPa": 4.2, "kinetic_energy_and_motion": "O 94%; stretches Nb–O"}, {"frequency_cm-1": 778, "symmetry": "Bu", "allowed_in": "infrared", "gruneisen_parameter": 0.83, "slope_cm-1_per_GPa": 4.9, "kinetic_energy_and_motion": "O 98%; stretches Nb–O"}, {"frequency_cm-1": 779, "symmetry": "Bg", "allowed_in": "Raman", "gruneisen_parameter": 0.8, "slope_cm-1_per_GPa": 4.8, "kinetic_energy_and_motion": "O 98%; stretches Nb–O"}, {"frequency_cm-1": 782, "symmetry": "Bu", "allowed_in": "infrared", "gruneisen_parameter": 0.82, "slope_cm-1_per_GPa": 4.9, "kinetic_energy_and_motion": "O 98%; stretches Nb–O"}, {"frequency_cm-1": 790, "symmetry": "Ag", "allowed_in": "Raman", "gruneisen_parameter": 0.66, "slope_cm-1_per_GPa": 4.0, "kinetic_energy_and_motion": "O 93%; stretches Nb–O"}, {"frequency_cm-1": 794, "symmetry": "Au", "allowed_in": "infrared", "gruneisen_parameter": 0.67, "slope_cm-1_per_GPa": 4.1, "kinetic_energy_and_motion": "O 90%; stretches Nb–O"}, {"frequency_cm-1": 796, "symmetry": "Bg", "allowed_in": "Raman", "gruneisen_parameter": 0.69, "slope_cm-1_per_GPa": 4.2, "kinetic_energy_and_motion": "O 97%; stretches Nb–O"}], "bulk_modulus_GPa": 130, "percent_change_of_axes_for_1_percent_of_volume": {"a": 0.34, "b": 0.31, "c": 0.36}}, "structure": {"cell": {"a": 9.82, "b": 5.522, "c": 17.049, "beta": 123.98}, "sites": [["Ca", "2a", 0, 0, 0], ["Ca", "2d", 0.5, 0, 0.5], ["Ca", "4e", 0.0449, 0.0204, 0.3917], ["Ca", "4e", 0.2865, 0.5022, 0.7705], ["Ca", "4e", 0.3776, 0.0165, 0.0738], ["Nb", "4e", 0.1768, 0.5103, 0.3371], ["Nb", "4e", 0.3301, 0.5082, 0.1621], ["O", "4e", 0.0474, 0.7005, 0.7502], ["O", "4e", 0.1244, 0.616, 0.4246], ["O", "4e", 0.1714, 0.1699, 0.5515], ["O", "4e", 0.1995, 0.7019, 0.6291], ["O", "4e", 0.2232, 0.0926, 0.7342], ["O", "4e", 0.2636, 0.2096, 0.4026], ["O", "4e", 0.3798, 0.6778, 0.3989], ["O", "4e", 0.4435, 0.6183, 0.1066], ["O", "4e", 0.479, 0.2133, 0.2175]], "relaxed_in": "r²SCAN", "starting_structure": "a calculated one from the Materials Project"}, "ground_state": {"method": "r²SCAN", "program": "dft", "energy_above_hull_meV_per_atom": 0, "magnetic_order": "none"}, "notes_on_the_results": {"notes": ["A separate calculation of its harmonic spectrum, by frozen waves, found no imaginary mode at its own wavevectors."]}, "run_times": {"this_property": ["r²SCAN relaxation in a fixed cell, 7 runs (60 atoms, 60 k-points): from 39 s (1 step) to 93 s (5 steps) on 16 vCPUs (AMD EPYC), summing to 8.7 min.", "r²SCAN DFPT Γ-point phonons with their ground state, 3 runs (60 atoms, 16 k-points): 6.5 to 10 min each on 16 vCPUs (Intel Xeon), summing to 27 min.", "Together these used 9.4 vCPU-hours."]}}